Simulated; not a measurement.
{"formula": "Bi2(SO4)3", "space_group": "P2_1/c", "property": "relaxed structure and formation energy", "method": {"name": "r²SCAN", "program": "dft", "known_error": "On oxides and halides in our tests, it missed measured formation enthalpies by 0.07 eV per atom and volumes by 1% on average. Its competing phases and elements may have used any of our builds. Put on one zero, their energies agreed within 0.13 meV per atom in nine of ten, but about one magnetic run in fifty ended in another state."}, "notes": ["The values with spin–orbit coupling rest on a further run, with no atom moved. All the others leave it out. In our tests on four compounds of Pb, formation energies lay 0.12 eV per atom below measured enthalpies on average without the coupling, and 0.03 below with it.", "The hull is built from a list of measured and predicted phases of these elements, in the same method. Most of those were relaxed by a learned potential and then loosely by DFT, which in a few left the potential's cell as it was.", "Without spin–orbit coupling, which lowers free atoms of Tl, Pb, Bi and Po, the cohesive energy is too high.", "A label such as Bi1 counts that element's sites, in the structure's order.", "The formation energy is relative to rhombohedral Bi, orthorhombic S₈ and O₂ molecules.", "With spin–orbit coupling a gap in r²SCAN is usually too narrow, so it needn't be nearer the real one than the gap without."], "caution": "Some of these results are doubtful; see the notes after them.", "structure": {"cell": {"a": 8.814, "b": 9.433, "c": 14.483, "beta": 121.83}, "sites": [["Bi", "4e", 0.155, 0.0406, 0.3829], ["Bi", "4e", 0.3519, 0.0274, 0.1176], ["S", "4e", 0.0527, 0.7596, 0.5083], ["S", "4e", 0.2457, 0.1057, 0.8389], ["S", "4e", 0.4763, 0.6352, 0.8696], ["O", "4e", 0.0229, 0.6201, 0.9352], ["O", "4e", 0.0279, 0.6919, 0.0972], ["O", "4e", 0.0751, 0.1459, 0.0549], ["O", "4e", 0.1032, -0.0023, 0.7914], ["O", "4e", 0.1712, 0.2519, 0.2996], ["O", "4e", 0.2366, 0.7052, 0.5575], ["O", "4e", 0.4016, 0.6406, 0.9394], ["O", "4e", 0.3389, 0.0997, 0.959], ["O", "4e", 0.3771, 0.078, 0.8063], ["O", "4e", 0.3319, 0.095, 0.5663], ["O", "4e", 0.3731, -0.0249, 0.2843], ["O", "4e", 0.4594, 0.7721, 0.8155]], "relaxed_in": "r²SCAN", "before_relaxation": {"source": "a calculated one from the Materials Project", "space_group": "P2_1/c", "cell": {"a": 9.361, "b": 9.345, "c": 15.957, "beta": 125.78}, "sites": [["Bi", "4e", 0.1315, 0.0361, 0.3826], ["Bi", "4e", 0.3651, 0.0384, 0.1148], ["S", "4e", 0.0447, 0.7456, 0.5063], ["S", "4e", 0.2456, 0.1171, 0.8457], ["S", "4e", 0.4473, 0.6067, 0.8462], ["O", "4e", 0.0193, 0.635, 0.9374], ["O", "4e", 0.027, 0.7018, 0.0879], ["O", "4e", 0.0895, 0.1335, 0.0572], ["O", "4e", 0.1035, 0.0073, 0.7885], ["O", "4e", 0.1701, 0.2367, 0.3092], ["O", "4e", 0.2248, 0.6847, 0.5569], ["O", "4e", 0.2932, 0.6208, 0.8507], ["O", "4e", 0.3283, 0.1021, 0.9578], ["O", "4e", 0.3795, 0.096, 0.8246], ["O", "4e", 0.3927, 0.0682, 0.5508], ["O", "4e", 0.4117, 0.0108, 0.2724], ["O", "4e", 0.4723, 0.7442, 0.8094]]}}, "values": {"formation_energy_eV_per_atom": -1.449, "energy_above_hull_meV_per_atom": 20, "cohesive_energy_eV_per_atom": 4.24, "band_gap_eV": 4.71, "gap_is_direct": false, "least_direct_gap_eV": 4.8, "density_g_per_cm3": 4.58, "volume_Å3_per_atom": 15.04, "magnetic_order": "none", "formation_energy_with_spin_orbit_eV_per_atom": -1.381, "band_gap_with_spin_orbit_eV": 3.62, "least_direct_gap_with_spin_orbit_eV": 3.71, "dimensions_of_bonding": 3, "is_polar": false, "nearest_neighbours_Å": {"S–O": 1.47, "Bi–O": 2.27}, "neighbours": {"Bi1": "7 O (6 at 2.27 to 2.54 and 1 at 3.00 Å) [1 more O at 3.49 Å]", "Bi2": "6 O at 2.27 to 2.38 Å [BiO₆ octahedron, angles 80 to 98°]", "S1, S2 and S3": "4 O at 1.47 to 1.50 Å", "O1, O2, O3, O4, O5, O6, O7, O8, O9, O10 and O12": "1 S at 1.47 to 1.49 Å and 1 Bi at 2.27 to 2.54 Å (S–O–Bi 112 to 151°)", "O11": "1 S at 1.50 Å and 2 Bi at 2.37 and 3.00 Å"}, "lowest_mixture_of_other_formulas": [{"formula": "Bi2O(SO4)2", "space_group": "P-1", "share_of_atoms": 0.574, "formation_energy_eV_per_atom": -1.482}, {"formula": "Bi2S6O21", "space_group": "P-1", "share_of_atoms": 0.426, "formation_energy_eV_per_atom": -1.36, "structure_is_from": "the Materials Project"}], "energy_above_that_mixture_meV_per_atom": -19}, "measured": ["Measured on Bi2(SO4)3 (phase not stated): density 5.08 g/cm³.", "Measured on Bi2(SO4)3 (phase not stated): formation enthalpy -2544.3 kJ/mol (298 K).", "Measured on Bi2(SO4)3 (phase not stated): formation enthalpy -607.1 kcal/mol (298 K).", "Measured on Bi2(SO4)3 (phase not stated): formation enthalpy -608 kcal/mol (298 K)."], "notes_on_the_results": {"notes": ["DFT reaches this structure both by itself and after a learned potential has taken the relaxation's first steps. No distortion of lower symmetry was looked for, except any that an order of spins or orbitals brings, so the crystal may be unstable against one.", "The crystal's relaxation moved far from the starting structure.", "Through its 7 O, Bi1 shares an edge with 1 S, and corners with 1 Bi and 5 S. Through its 6 O, Bi2 shares corners with 1 Bi (Bi–O–Bi 136°) and 6 S. Through their 4 O, S1 and S2 each share corners with 4 Bi. Through its 4 O, S3 shares an edge with 1 Bi, and corners with 3 Bi.", "The crystal lies 20 meV per atom above another structure of this formula, one from the Materials Project in space group C2/c. That structure has a formation energy of −1.469 eV per atom and 14.3 Å³ per atom, and is listed with 34 atoms in its primitive cell. On its own mesh of k-points, that structure's gap is 5.0 eV in r²SCAN.", "No moments survive from a start with parallel spins.", "The band gap is indirect, from the zone-boundary point k = (0.5, 0, 0) to Γ. The least direct gap lies at a point near k = (0.07, 0, −0.17). Here k is in the reciprocal axes of the conventional cell.", "Its band edges weren't searched for again with spin–orbit coupling, so its gap with that may be too wide.", "Without spin–orbit coupling, a wide gap in r²SCAN of an oxide of Bi is typically within about 10% of the measured edge of absorption."]}, "run_times": {"relaxation_and_ground_state": ["The learned potential PET-MAD, first guess at the structure, which DFT may not use (68 atoms): 49 s on 4 vCPUs (AMD EPYC).", "r²SCAN single point, 4 runs (68 atoms): from 8 s (8 k-points) to 51 s (12 k-points, spin-polarised) on 16 vCPUs (Intel Xeon), summing to 1.9 min.", "r²SCAN relaxation, 3 runs (68 atoms): from 16 s (8 k-points, 2 steps) to 71 s (12 k-points, 10 steps) on 16 vCPUs (Intel Xeon), summing to 2.2 min.", "r²SCAN single point with band energies, 3 runs (68 atoms, 12 k-points): from 39 s (bands at 20 k-points) to 74 s (bands at 50 k-points) on 16 vCPUs (Intel Xeon), summing to 2.5 min.", "r²SCAN+SOC single point with band energies (68 atoms, 8 k-points, bands at 14 k-points): 2.3 min on 16 vCPUs (Intel Xeon).", "Together these used 2.5 vCPU-hours."]}}